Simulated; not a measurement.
{"formula": "Ru2TiSi", "space_group": "P4/mmm", "property": "optical response and colour of a metal", "method": {"name": "r²SCAN", "program": "dft", "known_error": "In our tests on 21 metals, its reflectance near 633 nm missed the measured one by 4 percentage points in the median, but by 19 to 28 in copper, TiN and AuAl₂, and in an earlier test by 38 in VN."}, "notes": ["The spectrum is that of independent particles, without local fields or spin–orbit coupling. The free electrons' damping isn't calculated, but taken as 0.1 eV. The transitions between bands are smeared by 0.1 eV, and their lifetimes, which would smooth peaks and dips, are left out.", "A reflectance is a flat surface's at normal incidence, and the colour is that of its mirror reflection in daylight. They and ε are means over polarisations. The film is free-standing and has that mean ε, and the sunlight is AM1.5G. The sphere is far smaller than the wavelength, and a value for a range is a mean over photon energy. The dip is the lowest clear local minimum from 390 to 750 nm, and its place is only rough.", "The lowest plasmon is taken as the first energy at which ε₁ rises through zero with an ε₂ under 2, or under 5 if that zero is sharp. The strongest peak of energy loss can lie far higher. Over 8 eV ε₁ often grazes zero, so the plasmon can be many eV wide, and another zero could have counted. Its energy hasn't been tested against measurement."], "values": {"unscreened_plasma_energy_of_free_electrons_eV": 1.48, "least_unscreened_plasma_energy_over_polarisations_eV": 1.42, "polarisation_of_plasmon_and_onset": "none, as they are those of the mean ε", "lowest_plasmon_eV": 19.58, "interband_onset_eV": 0.47, "reflectance_percent": {"450 nm": 54, "550 nm": 52, "633 nm": 51, "650 nm": 51}, "permittivity_at_633_nm": {"ε1": 22, "ε2": 22}, "dip_in_reflectance": {"wavelength_nm": 620, "reflectance_percent": 51}, "interband_ε2": {"0.5 eV": 1.2, "0.75 eV": 2.7, "1 eV": 12, "1.25 eV": 25, "1.5 eV": 24, "2 eV": 22, "3 eV": 27, "5 eV": 15}, "colour_CIELAB": {"L*": 77, "a*": 0, "b*": -2, "C*": 2}, "sunlight_absorbed_by_an_opaque_piece_percent": 47, "daylight_through_a_10_nm_film_percent": 16, "width_of_hyperbolic_range_eV": 0.0, "absorption_of_a_small_sphere_in_water_um2_per_um3": {"400 to 700 nm": 6.2, "700 to 1350 nm": 1.9}, "mean_interband_ε2_from_800_to_2500_nm": 14}, "structure": {"cell": {"a": 4.179, "c": 3.032}, "sites": [["Ru", "2e", 0, 0.5, 0.5], ["Ti", "1a", 0, 0, 0], ["Si", "1c", 0.5, 0.5, 0]], "relaxed_in": "r²SCAN", "starting_structure": "a calculated one from the Open Quantum Materials Database"}, "ground_state": {"method": "r²SCAN", "program": "dft", "energy_above_hull_meV_per_atom": 79, "magnetic_order": "none"}, "notes_on_the_results": {"notes": ["The free electrons' plasma energy is 1.48 eV (1.5 across c and 1.4 along c). The mean ε₁ first rises through zero at 0.24 eV, but with an ε₂ of 13 that is too damped to count as a plasmon. The lowest zero that is sharp, or has little loss, is the plasmon at 19.58 eV.", "Up to 8 eV, the mean ε₂ of the transitions between bands has local peaks of 24 at 1.3 eV and 28 at 2.8 eV. It first reaches 1 at 0.47 eV. A clear window, in which it stays under 1 just above the plasmon, is looked for only where the plasmon lies under 5 eV.", "At 633 nm, depending on the polarisation, it reflects 53% across c and 47% along c, a contrast of 6 points.", "The absorption of a small sphere of it in water has no strong, clear peak between 0.5 and 5 eV, but rises to 35 μm² per μm³ by 5 eV. The sphere's plasmon needs ε₁ near −3.5 and a small ε₂.", "From 3.76 eV to 4.40 eV, ε₁ is negative for one polarisation and positive for another, and that is the widest of several such stretches. But to count as hyperbolic it has to be larger in size than ε₂ in both, and no such range is 0.05 eV wide. Within that stretch it comes nearest at 3.93 eV, where ε is −2.8 + 22i across c and 2.7 + 22i along c.", "The remaining notes are on the crystal's structure and ground state.", "The crystal lies 79 meV per atom above another structure of this formula, one from the Materials Project in space group Fm-3m."]}, "run_times": {"this_property": ["r²SCAN single point with independent-particle optics (4 atoms, 1,134 k-points, 567-point k-mesh for the optics, 58 bands, k·p interpolation between the k-points): 25 s on 4 vCPUs (AMD EPYC)."]}}